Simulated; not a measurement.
{"formula": "La2RhPtP2", "space_group": "P-6m2", "property": "plasma frequency and Fermi velocity", "method": {"name": "r²SCAN", "program": "The DFT code and BoltzTraP2 26.3.1", "known_error": "In our tests on 28 metals, its plasma frequencies missed the measured ones by 13% in the median and were mostly too high, most of all in the magnets Fe and FeSn, at 1.7 and 2.6 times the measured."}, "notes": ["BoltzTraP2 interpolated the bands from 312 irreducible k-points. The sums over the Fermi surface are at 300 K, without spin–orbit coupling. The plasma frequency is Drude's, unscreened. All electrons are taken to have one mean free path λ, which isn't calculated. Correlations that make electrons heavier are left out."], "values": {"plasma_frequency_eV": 3.39, "rms_fermi_velocity_1e5_m_per_s": 5.88, "resistivity_times_mean_free_path_1e-16_ohm_m2": 25.8, "lowest_plasma_frequency_eV": 0.76, "highest_plasma_frequency_eV": 4.12, "resistivity_times_mean_free_path_along_best_axis_1e-16_ohm_m2": 17.5, "resistivity_times_mean_free_path_along_worst_axis_1e-16_ohm_m2": 449}, "structure": {"cell": {"a": 4.172, "c": 8.328}, "sites": [["La", "2g", 0, 0, 0.2435], ["Rh", "1c", "1/3", "2/3", 0], ["Pt", "1f", "2/3", "1/3", 0.5], ["P", "1d", "1/3", "2/3", 0.5], ["P", "1e", "2/3", "1/3", 0]], "relaxed_in": "r²SCAN", "starting_structure": "a calculated one from the Open Quantum Materials Database"}, "ground_state": {"method": "r²SCAN", "program": "dft", "energy_above_hull_meV_per_atom": 2, "magnetic_order": "none"}, "notes_on_the_results": {"notes": ["The plasma frequency is 4.12 eV in the ab plane and 0.76 along c, with a root mean square of 3.39. On their own k-mesh, these sums have 0.27 states per eV and atom at the Fermi level.", "The resistivity times λ is 17.5 × 10⁻¹⁶ Ω m² in the ab plane and 449 along c, with a harmonic mean of 25.8."]}, "run_times": {"this_property": ["r²SCAN single point with band energies, 2 runs (6 atoms, 500 k-points): 18 s (bands at 64 k-points) and 18 s (bands at 150 k-points) on 4 vCPUs (AMD EPYC).", "r²SCAN single point with band energies, 3 runs (6 atoms, 500 k-points): from 8 s (bands at 312 k-points) to 13 s (bands at 320 k-points) on 16 vCPUs (AMD EPYC), summing to 31 s.", "BoltzTraP2, band interpolation and Boltzmann transport, 3 runs (6 atoms, 5 bands): from 5 s (64 irreducible k-points) to 5 s (312 irreducible k-points) on 4 vCPUs (AMD EPYC), summing to 15 s.", "Together these used 12 vCPU-minutes."]}}